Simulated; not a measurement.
{"formula": "Ag2VO2(AsO4)", "space_group": "P-1", "property": "point defect", "of": {"defect": "Ni on V's site"}, "method": {"name": "HSE06 supercell at one k-point, with the atoms held where r²SCAN left them after a search in PBEsol, and corrected for its size", "program": "VASP 6.6.1, with our DFT code for the band gap and the permittivities, and pydefect 0.10.1 for the correction", "known_error": "Twelve levels of V to Ni in five semiconductors, none an oxide or halide, lay 0.2 eV too near the valence band on average and up to 0.75."}, "notes": ["Charges from +1 to −3 were calculated, in a supercell of 100 atoms whose images lie 9.8 Å apart. There, at one mean-value k-point, away from Γ, VASP relaxed 26 defect structures with PBEsol, and then, with r²SCAN, the best at each charge that the defect held. A relaxation stops, often at its first step in the second functional, once it is predicted to gain under 4 meV more in the first or 8 meV in the second, and that gain is counted. One that runs out of steps may have up to 50 meV left. The size correction (after Kumagai and Oba) uses a static permittivity of 9 to 27 by axis.", "VASP then ran HSE06 on five of the defect's structures and on the perfect cell, with the atoms held. Those are the states that were stable in r²SCAN or might become so, with any other spin that lay lowest in PBEsol but that neither of the two could hold, and the hybrid hasn't tested any other charge. The valence-band top is the perfect cell's highest level, moved by r²SCAN's step from its k-point to the true top, and the gap of 2.9 eV is HSE06's by our DFT code.", "Where Ni has a partly filled d or f shell, its levels are less sure, since its structures and spins come from semilocal functionals, and a hybrid too can misplace such a shell.", "Only the nearest neighbours are listed, so longer bonds may be left out.", "The remaining notes are on the crystal's structure and ground state.", "r²SCAN puts Cu's and Ag's filled d levels too high, so such a compound's gap is typically 0.8 to 1.5 eV too narrow, and can close."], "caution": "Some of these results are doubtful; see the notes after them.", "values": {"host_band_gap_eV": 2.91, "stable_charges": [1, -1, -2, -3], "transition_levels": [{"charges": "+1/-1", "above_valence_band_eV": 0.93, "below_conduction_band_eV": 1.98}, {"charges": "-1/-2", "above_valence_band_eV": 1.59, "below_conduction_band_eV": 1.32}, {"charges": "-2/-3", "above_valence_band_eV": 1.65, "below_conduction_band_eV": 1.26}]}, "structure": {"cell": {"a": 6.424, "b": 6.376, "c": 7.098, "alpha": 92.69, "beta": 115.85, "gamma": 89.47}, "sites": [["Ag", "2i", 0.1098, 0.3851, 0.2106], ["Ag", "2i", 0.3136, 0.5956, 0.6514], ["V", "2i", 0.1196, 0.08, 0.7296], ["As", "2i", 0.3461, 0.8504, 0.1906], ["O", "2i", 0.0022, 0.7952, 0.4999], ["O", "2i", 0.1653, 0.9966, 0.2579], ["O", "2i", 0.2103, 0.2685, 0.9083], ["O", "2i", 0.2259, 0.8114, 0.926], ["O", "2i", 0.3963, 0.6191, 0.3075], ["O", "2i", 0.4075, 0.0053, 0.7201]], "relaxed_in": "r²SCAN", "starting_structure": "a calculated one from the Materials Project"}, "ground_state": {"method": "r²SCAN", "program": "our DFT code", "energy_above_hull_meV_per_atom": 1, "magnetic_order": "none"}, "notes_on_the_results": {"notes": ["As the Fermi level rises through the gap, the defect's charge goes from +1 to −1, then −2, then −3. (+1/−1) lies 0.93 eV above the valence-band top and 1.98 eV below the conduction-band bottom. It takes more than one electron at once (negative U), and there the charge 0 lies 0.18 eV higher. (−1/−2) lies 1.59 eV above the valence-band top and 1.32 eV below the conduction-band bottom. (−2/−3) lies 1.65 eV above the valence-band top and 1.26 eV below the conduction-band bottom.", "Counting from the valence-band top, the study from r²SCAN's energies, in the same gap, has (+1/0) at 0.55 eV; (0/−1) at 1.28 eV; (−1/−2) at 1.70 eV; (−2/−3) at 2.09 eV.", "At a charge of −3, with two unpaired electrons and 85% of the atoms' spin on one Ni, it has 6 O at 2.01 to 2.14 Å, where V had 6 O at 1.62 to 2.28 Å, and lies 0.5 Å off the site, and one Ag atom has moved 1.0 Å towards the defect's site. At a charge of −2, with one unpaired electron and 78% of the atoms' spin on one Ni, it has 6 O at 1.84 to 2.11 Å, where V had 5 O at 1.62 to 2.17 Å, and lies 0.5 Å off the site, and one Ag atom has moved 1.0 Å towards the defect's site. At a charge of −1, with two unpaired electrons and 70% of the atoms' spin on one Ni and one O, it has 6 O at 1.79 to 2.07 Å, where V had 5 O at 1.62 to 2.17 Å, and one Ag atom has moved 0.8 Å towards the defect's site. At a charge of +1, it has 6 O at 1.85 to 1.93 Å, where V had 4 O at 1.62 to 1.94 Å, and lies 0.4 Å off the site, and 2 O atoms have moved 0.6 to 0.8 Å off their sites, and two O have formed a bond of 1.45 Å.", "At a charge of −1, HSE06 leaves a force of 1.2 eV/Å, net of any in the perfect cell, on an atom, so that state might gain up to some tenths of an eV by relaxing.", "In r²SCAN another spin lay about as low at a charge of 0 and −1. The hybrid may not have been run with that spin, so such a charge may be more stable than it seems here.", "The charge −2 is stable by only 0.03 eV, which is within this method's error, so it may not be stable at all. In such a compound of V, HSE06's gap may be too wide as well as too narrow, and the levels' depths err with it.", "The remaining notes are on the crystal's structure and ground state.", "The crystal's relaxation moved far from the starting structure."]}, "run_times": {"this_property": ["Our DFT code, r²SCAN single point (20 atoms, 36 k-points): 11 s on 4 vCPUs (AMD EPYC).", "Our DFT code, HSE06 single point with band energies (20 atoms, 36 k-points, bands at 8 k-points): 3.4 min on 16 vCPUs (AMD EPYC).", "Our DFT code, r²SCAN single point with band energies (20 atoms, 72 k-points, bands at 4 k-points): 10 s on 16 vCPUs (AMD EPYC).", "Our DFT code, r²SCAN DFPT Γ-point phonons, permittivity and Born charges with their ground state (20 atoms, 72 k-points, further k-points of its own for the field's response): 2.2 min on 16 vCPUs (AMD EPYC).", "Our DFT code, r²SCAN DFPT Γ-point phonons with their ground state (20 atoms, 240 k-points): 4.2 min on 16 vCPUs (AMD EPYC).", "pydefect, finite-size charge corrections, 33 runs: 2 to 3 s each on 4 vCPUs (AMD EPYC), summing to 87 s.", "Its runs, timed or not, include those on the perfect crystal, and the semilocal search for the defect's structures."]}}